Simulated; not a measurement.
{"formula": "Zr2TeSe3", "space_group": "Cc", "property": "band gap", "method": {"name": "HSE06, without phonons or spin–orbit coupling, but for the values that name the coupling", "program": "dft", "known_error": "In our tests on 27 semiconductors to which it gave under 1 eV, HSE06 missed the measured gap by 0.2 eV on average."}, "notes": ["The change that spin–orbit coupling makes to the gap is from HSE06 made self-consistent with it.", "In our tests on 16 gaps under 4 eV, HSE06 with the coupling was 0.2 eV narrower than measured on average, and it can be 1 eV narrower in an ionic crystal.", "The remaining notes are on the crystal's structure and ground state.", "The ground state's two gaps alone don't show whether spin–orbit coupling has inverted the bands."], "caution": "Some of these results are doubtful; see the notes after them.", "values": {"band_gap_eV": 0.53, "gap_type": "direct", "valence_top_at": "Γ", "conduction_bottom_at": "Γ", "least_direct_gap_eV": 0.53, "band_gap_with_spin_orbit_eV": 0.32, "least_direct_gap_with_spin_orbit_eV": 0.32}, "structure": {"cell": {"a": 13.845, "b": 7.687, "c": 6.658, "beta": 108.36}, "sites": [["Zr", "4a", 0, 0.1217, 0], ["Zr", "4a", 0.0037, 0.3712, 0.4974], ["Te", "4a", 0.3609, 0.126, 0.2396], ["Se", "4a", 0.1169, 0.3764, 0.2369], ["Se", "4a", 0.1176, 0.1267, 0.7458], ["Se", "4a", 0.3824, 0.3759, 0.7543]], "relaxed_in": "r²SCAN+rVV10", "starting_structure": "a calculated one from the Open Quantum Materials Database"}, "ground_state": {"method": "r²SCAN+rVV10", "program": "dft", "energy_above_hull_meV_per_atom": 17, "band_gap_eV": 0.25, "band_gap_with_spin_orbit_eV": 0.07, "magnetic_order": "none"}, "notes_on_the_results": {"notes": ["In so narrow a gap the coupling may have inverted the bands, which this calculation doesn't check.", "The remaining notes are on the crystal's structure and ground state.", "Another structure of this formula, one from Alexandria in space group C2/m, lies 10 meV per atom below the crystal."]}, "run_times": {"this_property": ["HSE06 single point with band energies, 6 runs (12 atoms): from 16 s (16 k-points, bands at 4 k-points) to 48 s (48 k-points, bands at 5 k-points) on 16 vCPUs (AMD EPYC), summing to 3.5 min.", "HSE06+SOC single point (12 atoms, 30 k-points): 3.4 min on 16 vCPUs (AMD EPYC).", "HSE06+SOC single point with band energies (12 atoms, 30 k-points, bands at 5 k-points): 4.4 min on 32 vCPUs (AMD EPYC).", "Together these used 4.2 vCPU-hours."]}}